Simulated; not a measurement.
{"formula": "V3Ru3Ir2", "space_group": "Pmmm", "property": "Mössbauer parameters", "of": {"nucleus": "99Ru"}, "method": {"name": "r²SCAN", "program": "dft", "known_error": "In our tests its isomer shifts missed 11 measured ones by 0.06 mm/s on average, of a range of 1.9."}, "notes": ["The parameters are for atoms at rest. Velocities are for the γ ray of 89.4 keV. The coupling is eQVzz, for the excited level's tabulated quadrupole moment Q of +231 mb (Stone, IAEA, INDC(NDS)-0833, 2021). A site's number counts its element's sites in the structure's order.", "The hyperfine field rests on the calculated magnetic order, leaves out its orbital and dipolar parts, which can be as large, and isn't given as a value. In our tests on two oxides, with parallel spins, it was 0.9 and 2.9 times the measured one.", "The isomer shift is against Ru metal, from the density at the nucleus by a straight line that is fitted to the measured shifts of 11 sites. Four of those are complex ions, which we calculated in salts of our own choice. We haven't compared this nucleus's calculated couplings with measured ones.", "Spin–orbit coupling is left out, which can move the gradients at and beside Ir. In our tests it moved some heavy elements' by next to nothing, and Bi's in Bi₂Se₃ by over half.", "The gradients are those of the magnetic state, whose order, uneven filling of the orbitals or slight distortion can give a site a gradient or an asymmetry that the structure's symmetry forbids."], "caution": "The crystal's structure or ground state is in some doubt; see the notes after the results.", "structure": {"cell": {"a": 3.656, "b": 3.814, "c": 7.817}, "sites": [["V", "1a", 0, 0, 0], ["V", "2r", 0, 0.5, 0.2656], ["Ru", "1c", 0, 0, 0.5], ["Ru", "1f", 0.5, 0.5, 0], ["Ru", "1h", 0.5, 0.5, 0.5], ["Ir", "2s", 0.5, 0, 0.2503]], "relaxed_in": "r²SCAN", "starting_structure": "a calculated one from the Alexandria database"}, "values": {"sites": {"Ru1": {"isomer_shift_mm_per_s": 0.05, "quadrupole_coupling_mm_per_s": -0.15, "Vzz_1e21_V_per_m2": -1.96, "asymmetry": 0.13, "Vzz_axis": "along c", "contact_hyperfine_field_T": null}, "Ru2": {"isomer_shift_mm_per_s": -0.01, "quadrupole_coupling_mm_per_s": 0.55, "Vzz_1e21_V_per_m2": 7.12, "asymmetry": 0.43, "Vzz_axis": "along a", "contact_hyperfine_field_T": null}, "Ru3": {"isomer_shift_mm_per_s": 0.07, "quadrupole_coupling_mm_per_s": -0.17, "Vzz_1e21_V_per_m2": -2.23, "asymmetry": 0.44, "Vzz_axis": "along b", "contact_hyperfine_field_T": null}}, "mean_isomer_shift_mm_per_s": 0.04}, "ground_state": {"method": "r²SCAN", "program": "dft", "energy_above_hull_meV_per_atom": 76, "magnetic_order": "antiferromagnetic", "kind_of_order_is_decided_in_this_method": false}, "notes_on_the_results": {"notes": ["At Ru1, a coarser mesh of k-points changes the quadrupole coupling by 0.01 mm/s.", "At Ru1 the calculation gives a contact hyperfine field of size 0.5 T.", "At Ru2 the calculation gives a contact hyperfine field of zero.", "At Ru3, a coarser mesh of k-points changes the quadrupole coupling by 0.01 mm/s.", "At Ru3 the calculation gives a contact hyperfine field of zero.", "By Löwdin's projections, Ru1's d orbitals hold 7.28 electrons, and dxy + dx²−y² − (dxz + dyz)/2 − dz² is −0.08, with z along the axis of Vzz; Ru2's d orbitals hold 7.34 electrons, and dxy + dx²−y² − (dxz + dyz)/2 − dz² is −0.05, with z along the axis of Vzz; Ru3's d orbitals hold 7.29 electrons, and dxy + dx²−y² − (dxz + dyz)/2 − dz² is +0.05, with z along the axis of Vzz. These counts move charge from anions to cations, so they compare only between sites with like neighbours, and to about 0.03 electron. A positive imbalance makes Vzz more positive, but uneven p orbitals, which aren't counted, often outweigh it.", "The remaining notes are on the crystal's structure and ground state.", "The magnetic order is undecided, since the lowest states are too close to rank with confidence. DFT often gives a metal weak moments that the real one lacks, so this one's may not be real."]}, "run_times": {"this_property": ["r²SCAN single point with electric field gradients, 2 runs (16 atoms, spin-polarised): 30 s (392 k-points) and 71 s (864 k-points) on 16 vCPUs.", "r²SCAN single point (16 atoms, 400 k-points, spin-polarised): 61 s on 16 vCPUs (Intel Xeon).", "Together these used 43 vCPU-minutes."]}}